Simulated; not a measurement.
{"formula": "Hf5Zn", "space_group": "P4/mmm", "property": "Bader charges", "method": {"name": "r²SCAN, with Bader's analysis of the density", "program": "our DFT code", "known_error": "In our tests on over 100 crystals, our DFT code's and VASP's mean charges of an element differed by 0.01 e in the median, and by about 0.3 e at most, in perchlorates, where our DFT code's match a calculation with all the electrons."}, "notes": ["Sites are numbered by element in the order of the structure's list, and are given only where an element's atoms differ by 0.05 e or more.", "A Bader charge is not an oxidation state: in a salt it's usually smaller, and in an alloy it also counts how the atoms share the space.", "Our own script averages the atoms' charges, and gives any maximum of the density on a bond between two like atoms of a non-metal or metalloid to those atoms.", "Electrons between the atoms, as in an electride, count as an atom's unless the density has a maximum there.", "The values leave out spin–orbit coupling."], "values": {"mean_charges_e": {"Hf": 0.23, "Zn": -1.16}, "charges_of_unlike_sites_e": {"Hf1": -0.11, "Hf2": 0.39, "Hf3": 0.24}, "mean_basin_volumes_Å3": {"Hf": 21.2, "Zn": 20.0}}, "structure": {"cell": {"a": 3.191, "c": 12.372}, "sites": [["Hf", "1a", 0, 0, 0], ["Hf", "2g", 0, 0, 0.3551], ["Hf", "2h", 0.5, 0.5, 0.1821], ["Zn", "1d", 0.5, 0.5, 0.5]], "relaxed_in": "r²SCAN", "starting_structure": "a calculated one from the Alexandria database"}, "ground_state": {"method": "r²SCAN", "program": "our DFT code", "energy_above_hull_meV_per_atom": 49, "magnetic_order": "none"}, "run_times": {"this_property": ["Our DFT code, r²SCAN single point with Bader charges (6 atoms, 676 k-points): 28 s on 4 vCPUs (AMD EPYC)."]}}